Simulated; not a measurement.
{"formula": "Ag2Mg2TeO6", "space_group": "C2/m", "property": "band gap under pressure", "method": {"name": "r²SCAN, from cells of slightly less and more volume with the shape and atoms relaxed, at 0 K", "program": "dft", "known_error": "In our tests of r²SCAN on nine mostly stiff crystals without moments, the gap's dE/d ln V was on average 1.0 eV from the measured one and its dE/dP 7 meV per GPa, though a soft crystal's error per GPa can be many times that."}, "notes": ["The slopes leave out spin–orbit coupling, which can change them.", "The remaining notes are on the crystal's structure and ground state.", "r²SCAN puts Cu's and Ag's filled d levels too high, so such a compound's gap is typically 0.8 to 1.5 eV too narrow, and can close."], "values": {"gap_slope_with_pressure_meV_per_GPa": 32.4, "gap_slope_with_log_volume_eV": -2.55, "least_direct_gap_slope_with_log_volume_eV": -1.24, "hydrostatic_bulk_modulus_GPa": 78.7}, "structure": {"cell": {"a": 5.293, "b": 9.196, "c": 6.321, "beta": 99.27}, "sites": [["Ag", "4g", 0, 0.1628, 0], ["Mg", "4h", 0, 0.3368, 0.5], ["Te", "2c", 0, 0, 0.5], ["O", "4i", 0.3354, 0, 0.6591], ["O", "8j", 0.1211, 0.1581, 0.3338]], "relaxed_in": "r²SCAN", "starting_structure": "a calculated one from the Alexandria database"}, "ground_state": {"method": "r²SCAN", "program": "dft", "energy_above_hull_meV_per_atom": 17, "band_gap_eV": 1.62, "band_gap_with_spin_orbit_eV": 1.61, "magnetic_order": "none"}, "notes_on_the_results": {"notes": ["With 2% less and more volume (steps of 0.02 in ln V), and the shape and atoms relaxed, the pressure changes by +1.51 and −1.63 GPa, which is a bulk modulus of 78.7 GPa. Each 1% of volume changes a by 0.31%, b by 0.31% and c by 0.62%, and the angles too.", "The r²SCAN gap changes by +50 meV when squeezed and by −52 meV when stretched, so dE/d ln V is −2.55 eV and dE/dP is 32.4 meV per GPa.", "The least direct gap changes by +25 meV when squeezed and by −24 meV when stretched, so its dE/d ln V is −1.24 eV and its dE/dP is 15.7 meV per GPa."]}, "run_times": {"this_property": ["r²SCAN relaxation in a fixed cell, 9 runs (11 atoms, 240 k-points): from 12 s (3 steps) to 23 s (5 steps) on 16 vCPUs, summing to 2.5 min.", "r²SCAN single point with band energies, 3 runs (11 atoms, 75 k-points, bands at 67 k-points): 15 to 16 s each on 4 vCPUs (AMD EPYC), summing to 47 s.", "Together these used 44 vCPU-minutes."]}}